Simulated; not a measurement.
{"formula": "InTe", "space_group": "R-3m", "property": "dielectric response", "method": {"name": "r²SCAN perturbation theory for the field, and r²SCAN+rVV10 finite displacements for the vibrations, at 0 K", "program": "dft", "known_error": "In our tests against measurements, in r²SCAN, electronic permittivities of main-group and closed-shell compounds were typically 4% too high (65 crystals), and static ones under 20 were 4% off (85, mostly measured at room temperature)."}, "notes": ["In our tests on crystals that have gaps under 1.5 eV and no Pb or Bi, the electronic permittivity was up to 40% off.", "The indices and the reflectance, at normal incidence, hold well below the gap and above the vibrations, and the polarisability is by Clausius and Mossotti's relation. A single permittivity is a mean over directions, and the single index and the reflectance follow from the mean electronic permittivity. The principal indices are listed lowest first, and the birefringence is their spread.", "Tensors have x along a and y in the plane of a and b, and a Born tensor is that of the atom at its site's listed position, with a row for each direction of the field.", "The listed frequencies are harmonic, at Γ and transverse, with each degenerate set given once. Stability away from Γ wasn't calculated.", "The values leave out spin–orbit coupling.", "The remaining notes are on the crystal's structure and ground state.", "Without spin–orbit coupling, a narrow gap in r²SCAN+rVV10 of a compound of Sb, Te, Hg or Tl can be too wide as well as too narrow."], "caution": "Some of these results are doubtful; see the notes after them.", "values": {"static_permittivity": 10.7, "electronic_permittivity": 8.51, "ionic_permittivity": 2.22, "refractive_index": 2.92, "principal_refractive_indices": [2.868, 2.941, 2.941], "birefringence": 0.073, "reflectance_below_the_gap": 0.24, "electronic_polarisability_Å3_per_formula_unit": 12.3, "static_permittivity_tensor": [[11.7, 0, 0], [0, 11.7, 0], [0, 0, 8.73]], "electronic_permittivity_tensor": [[8.65, 0, 0], [0, 8.65, 0], [0, 0, 8.22]], "born_charges_e": [{"site": "In", "mean": 1.92, "tensor": [[2.36, 0, 0], [0, 2.36, 0], [0, 0, 1.04]]}, {"site": "Te", "mean": -1.92, "tensor": [[-2.36, 0, 0], [0, -2.36, 0], [0, 0, -1.04]]}], "infrared_active_frequencies_cm-1": [143, 156], "permittivity_that_each_adds": [2.05, 0.17], "other_optical_frequencies_cm-1": [35, 90, 140, 206], "highest_polar_longitudinal_frequency_cm-1": 167}, "structure": {"cell": {"a": 4.317, "c": 26.71}, "sites": [["In", "6c", 0, 0, 0.052], ["Te", "6c", 0, 0, 0.2298]], "relaxed_in": "r²SCAN+rVV10", "starting_structure": "a calculated one from the Alexandria database"}, "ground_state": {"method": "r²SCAN+rVV10", "program": "dft", "energy_above_hull_meV_per_atom": 0, "magnetic_order": "none"}, "notes_on_the_results": {"notes": ["The least direct gap is only 0.70 eV in r²SCAN+rVV10, whose gaps are usually too narrow, so the electronic permittivity and the figures that grow with it may be too large. In our tests r²SCAN's ε∞ was 7% above measurement in GaAs, but 29% in Cu₂O, whose band edge has d states.", "Of the 2.22 that the ions add to the mean permittivity, 2.05 comes from the vibration at 143 cm⁻¹ (kinetic energy 53% In and 47% Te). The polar vibrations' mean frequency, weighted by what each adds and taken over inverse squares, is 144 cm⁻¹.", "The lowest optical vibration's kinetic energy is 50% In and 50% Te, and the highest one's 86% In and 14% Te.", "The structure's symmetry forbids piezoelectricity."]}, "run_times": {"this_property": ["r²SCAN+rVV10 finite-difference Γ-point phonons with their ground state (4 atoms, 338 k-points): 17 s on 16 vCPUs (AMD EPYC).", "r²SCAN DFPT permittivity and Born charges with their ground state (4 atoms, 338 k-points, further k-points of its own for the field's response): 43 s on 16 vCPUs (AMD EPYC).", "Together these used 16 vCPU-minutes."]}}